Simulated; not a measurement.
{"formula": "La5Zn", "space_group": "C2/m", "property": "plasma frequency and Fermi velocity", "method": {"name": "r²SCAN", "program": "The DFT code and BoltzTraP2 26.3.1", "known_error": "In our tests on 28 metals, its plasma frequencies missed the measured ones by 13% in the median and were mostly too high, most of all in the magnets Fe and FeSn, at 1.7 and 2.6 times the measured."}, "notes": ["BoltzTraP2 interpolated the bands from 760 irreducible k-points. The sums over the Fermi surface are at 300 K, without spin–orbit coupling. The plasma frequency is Drude's, unscreened. All electrons are taken to have one mean free path λ, which isn't calculated. Correlations that make electrons heavier are left out.", "These are the figures of the magnetic order that is given, and can change much with that order."], "caution": "The crystal's structure or ground state is in some doubt; see the notes after the results.", "values": {"plasma_frequency_eV": 2.68, "rms_fermi_velocity_1e5_m_per_s": 2.82, "resistivity_times_mean_free_path_1e-16_ohm_m2": 20.7, "lowest_plasma_frequency_eV": 2.41, "highest_plasma_frequency_eV": 2.89, "resistivity_times_mean_free_path_along_best_axis_1e-16_ohm_m2": 18.3, "resistivity_times_mean_free_path_along_worst_axis_1e-16_ohm_m2": 24.6}, "structure": {"cell": {"a": 12.841, "b": 3.853, "c": 9.039, "beta": 112.58}, "sites": [["La", "2a", 0, 0, 0], ["La", "4i", 0.3361, 0, 0.2055], ["La", "4i", 0.3618, 0, 0.6372], ["Zn", "2c", 0, 0, 0.5]], "relaxed_in": "r²SCAN", "starting_structure": "a calculated one from the Alexandria database"}, "ground_state": {"method": "r²SCAN", "program": "dft", "energy_above_hull_meV_per_atom": 24, "magnetic_order": "antiferromagnetic"}, "notes_on_the_results": {"notes": ["The plasma frequency is 2.89 eV along b, 2.71 at 12° from [10−1] and 2.41 at 10° from [101], with a root mean square of 2.68. On their own k-mesh, these sums have 1.19 states per eV and atom at the Fermi level.", "The resistivity times λ is 18.3 × 10⁻¹⁶ Ω m² along b, 20.3 at 18° from [10−1] and 24.6 at 4° from [101], with a harmonic mean of 20.7.", "The remaining notes are on the crystal's structure and ground state.", "The crystal's relaxation began in space group Cm with 6 atoms in the primitive cell, and ended within 0.03 Å of the higher symmetry of space group C2/m.", "The crystal lies 24 meV per atom above another structure of this formula, one from Alexandria in space group P4/mmm.", "DFT often gives a metal weak moments that the real one lacks, so this one's may not be real."]}, "run_times": {"this_property": ["r²SCAN single point with band energies, 5 runs (6 atoms, 441 k-points, spin-polarised): from 70 s (bands at 111 k-points) to 3.5 min (bands at 300 k-points) on 16 vCPUs, summing to 9.7 min.", "BoltzTraP2, band interpolation and Boltzmann transport, 3 runs (6 atoms, 14 bands): from 5 s (111 irreducible k-points) to 8 s (760 irreducible k-points) on 4 vCPUs (AMD EPYC), summing to 18 s.", "Together these used 2.6 vCPU-hours."]}}